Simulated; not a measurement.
{"material": "amorphous Zr₅₈Mo₃₄Ni₈", "family": "amorphous metals", "design": {"base": "Zr", "second": "Ni", "second_percent": 8, "third": "Mo", "third_percent": 34, "fourth": null, "fourth_percent": 0}, "nominal_atomic_percent": {"Mo": 34.0, "Ni": 8.0, "Zr": 58.0}, "method": "One cell of this glass, which learned potentials quenched from the melt and DFT then relaxed. One cell's values scatter about the glass's. So fast a quench leaves more disorder than a real glass has, and the composition may really crystallise or unmix. VASP then calculated the cells in r²SCAN at one k-point, without spin. A cell counts as relaxed if no force is over 0.15 eV/Å. For the moduli, our DFT code relaxed the atoms of this cell further, to a tolerance of 0.01 eV/Å, in r²SCAN at one k-point, at VASP's volume and with spin treated as in VASP. No atom moved by more than 0.07 Å. Our DFT code then relaxed the atoms again under each of six strains, at ±1%. A cell gives no moduli if an atom then moves by over 0.15 Å. One k-point is coarse for a metal, so a finer mesh could move the moduli either way. The moduli are Voigt's averages, an upper bound. Neighbours are counted within the mean of their solid-angle shells, and their means are over the atoms. The mean bond length averages each kind of bond's median. The formation energy is from the elements' crystals and molecules, whose runs had their own cutoff and k-meshes, with no correction.", "check_against_measurements": {"summary": "Against measurements on amorphous metals, this method's mean error, and its root-mean-square error in a change, were: density 3% high and 9% (31 cases); Young's modulus 9% low and 17% (58 cases, and 2 with no value). Over amorphous materials of all sorts, they were 1% high and 2% for 50 bond lengths, and 1% high and 13% for 53 coordination numbers. No formation energy or thermal conductivity was compared. Magnetisations were compared almost only for alloys rich in Fe, Co and Ni. The spins start parallel, so a dilute alloy can keep a moment here and really be no ferromagnet, as Co₄₅Y₅₅ did, with 0.12 T. Moduli for which DFT relaxed the atoms under strain, as here, weren't compared with measurements. In those that were, a learned potential proposed how the atoms shift, which relaxes them less fully, and so gives stiffer values. So this record's method is probably further below measured moduli, on average, than that comparison shows.", "properties": {"density": {"bar": "missed, with an error in a change of 9%, against a bar of 5.5% and 80% for predicting no change", "least_change_taken_as_resolved": "10%"}, "Young's modulus": {"bar": "unchecked", "least_change_taken_as_resolved": "22%"}}}, "atoms_in_the_cell": {"Mo": 34, "Ni": 8, "Zr": 58}, "density_g_per_cm3": 7.642, "youngs_modulus_gpa": 67.557, "mean_coordination": 12.4, "mean_bond_length_angstrom": 3.047, "formation_energy_ev_per_atom": 0.092, "bulk_modulus_gpa": 125.443, "shear_modulus_gpa": 23.952, "failures": [], "structure_from_the_learned_potential": {"cubic_cell_side_angstrom": 12.544, "positions_angstrom": {"Mo": [[3.432, 5.51, 1.19], [6.463, 2.783, 2.739], [1.53, 3.898, 8.462], [3.665, 9.446, 9.198], [3.425, 6.789, 5.486], [2.593, 3.103, 3.49], [12.209, 11.928, 7.676], [7.897, 11.257, 1.523], [7.561, 0.711, 3.491], [5.789, 7.746, 5.066], [11.212, 5.27, 3.262], [3.991, 7.229, 10.846], [8.513, 2.167, 7.78], [4.276, 11.739, 8.296], [2.627, 11.147, 4.262], [9.236, 2.865, 3.357], [12.058, 0.396, 10.192], [9.862, 0.001, 8.359], [1.983, 7.49, 0.912], [12.415, 11.749, 0.037], [8.398, 10.772, 9.42], [6.898, 0.191, 9.211], [1.526, 7.97, 10.893], [10.391, 7.24, 10.954], [7.954, 8.808, 5.041], [10.542, 3.842, 1.396], [1.844, 11.118, 6.917], [8.693, 11.104, 4.049], [4.575, 4.634, 9.257], [5.692, 10.162, 0.853], [5.249, 7.485, 0.489], [11.583, 1.594, 0.375], [7.243, 12.087, 11.668], [5.452, 5.233, 6.495]], "Ni": [[4.328, 11.991, 5.944], [10.817, 7.419, 7.727], [3.592, 11.33, 2.069], [3.579, 2.678, 10.702], [12.201, 7.73, 2.366], [4.929, 4.834, 11.796], [0.65, 3.63, 5.631], [11.957, 9.263, 6.457]], "Zr": [[1.025, 10.201, 2.054], [7.085, 12.542, 6.315], [4.974, 1.94, 7.932], [12.075, 2.607, 3.703], [1.59, 5.668, 3.487], [3.777, 9.331, 6.183], [10.551, 7.563, 4.802], [9.647, 6.72, 1.302], [9.424, 4.671, 11.491], [12.231, 11.345, 4.75], [9.474, 1.883, 10.319], [6.842, 6.374, 10.96], [2.337, 4.958, 11.193], [1.597, 0.645, 2.618], [12.458, 6.172, 9.572], [10.094, 4.894, 8.66], [4.91, 5.141, 3.568], [7.116, 4.347, 8.614], [1.124, 8.524, 4.616], [6.261, 2.627, 10.982], [1.182, 8.665, 8.015], [8.58, 7.965, 8.991], [3.8, 8.391, 2.859], [11.128, 9.762, 9.47], [1.743, 1.099, 5.884], [5.733, 10.769, 3.866], [8.448, 8.974, 12.12], [11.904, 8.954, 12.371], [8.19, 5.517, 3.778], [7.114, 3.049, 5.563], [2.057, 1.256, 9.033], [4.158, 2.908, 0.936], [4.557, 1.318, 4.231], [2.776, 6.283, 8.286], [12.392, 3.173, 10.804], [12.317, 5.905, 0.295], [0.239, 5.93, 6.484], [4.462, 12.454, 10.857], [6.518, 9.939, 7.36], [7.149, 8.177, 2.473], [5.515, 7.315, 8.157], [1.983, 0.774, 12.188], [8.346, 1.758, 0.744], [9.976, 0.975, 5.518], [1.171, 3.474, 1.214], [5.486, 0.323, 1.273], [9.91, 11.72, 11.866], [9.661, 10.26, 6.696], [1.502, 10.987, 10.089], [10.544, 0.196, 2.393], [10.166, 4.163, 5.715], [11.826, 2.336, 7.771], [6.944, 4.87, 1.037], [5.957, 9.598, 10.49], [8.077, 6.412, 6.573], [3.167, 3.922, 6.12], [3.235, 9.826, 12.353], [10.264, 9.628, 2.301]]}}, "structure_relaxed_by_dft": {"cubic_cell_side_angstrom": 12.516, "positions_angstrom": {"Mo": [[3.605, 5.456, 1.13], [6.429, 2.858, 2.764], [1.947, 3.686, 8.461], [3.535, 9.302, 9.208], [3.189, 6.765, 5.488], [2.775, 3.076, 3.297], [12.131, 12.056, 7.671], [7.88, 11.164, 1.567], [7.499, 0.719, 3.497], [5.755, 7.856, 5.021], [11.367, 5.478, 3.418], [4.008, 7.22, 10.87], [8.428, 2.285, 7.839], [4.213, 11.626, 8.349], [2.57, 11.124, 4.386], [9.316, 2.836, 3.222], [11.996, 0.426, 10.254], [9.785, 0.267, 8.273], [2.023, 7.306, 0.802], [12.439, 11.757, 0.461], [8.458, 10.855, 9.397], [6.78, 0.148, 9.2], [1.467, 7.765, 10.83], [10.439, 7.243, 10.808], [7.908, 8.786, 5.12], [10.27, 4.007, 1.314], [1.747, 11.062, 6.987], [8.719, 11.038, 4.078], [4.416, 4.541, 9.176], [5.677, 10.106, 0.802], [5.386, 7.502, 0.477], [11.507, 1.701, 0.549], [7.279, 12.04, 11.648], [5.393, 5.385, 6.337]], "Ni": [[4.323, 11.922, 6.016], [10.839, 7.469, 7.636], [3.625, 11.131, 2.2], [3.5, 2.543, 10.682], [12.213, 7.53, 2.266], [5.097, 4.791, 11.583], [0.694, 3.623, 5.451], [11.875, 9.564, 6.615]], "Zr": [[1.038, 9.916, 2.21], [7.051, 0.109, 6.278], [4.889, 1.89, 7.936], [12.097, 2.585, 3.532], [1.708, 5.662, 3.449], [3.642, 9.246, 6.226], [10.474, 7.768, 4.958], [9.604, 6.737, 1.192], [9.445, 4.691, 11.309], [12.16, 11.306, 4.677], [9.488, 1.841, 10.437], [6.935, 6.471, 10.919], [2.395, 4.912, 11.194], [1.725, 0.496, 2.663], [12.386, 5.828, 9.453], [9.86, 5.023, 8.479], [5.028, 5.192, 3.489], [6.93, 4.393, 8.659], [1.001, 8.424, 4.748], [6.321, 2.496, 10.903], [0.93, 8.512, 8.08], [8.533, 8.115, 8.81], [3.809, 8.284, 2.87], [11.041, 9.879, 9.488], [1.66, 1.125, 5.894], [5.702, 10.725, 3.891], [8.5, 9.035, 12.022], [12.027, 8.943, 12.302], [8.367, 5.554, 3.685], [7.103, 3.143, 5.531], [1.975, 1.086, 8.995], [4.303, 2.879, 0.793], [4.544, 1.251, 4.3], [2.658, 6.314, 8.232], [0.004, 3.043, 10.827], [12.212, 5.816, 0.128], [0.117, 5.821, 6.383], [4.426, 12.392, 10.898], [6.385, 10.022, 7.322], [7.153, 8.187, 2.462], [5.433, 7.34, 8.182], [1.965, 0.844, 12.16], [8.281, 1.649, 0.789], [9.975, 1.052, 5.476], [1.234, 3.568, 1.229], [5.399, 0.263, 1.36], [10.024, 11.692, 12.008], [9.546, 10.423, 6.706], [1.4, 10.926, 10.162], [10.455, 0.105, 2.482], [10.179, 4.144, 5.598], [11.861, 2.56, 7.798], [7.141, 4.732, 0.971], [5.951, 9.628, 10.419], [7.931, 6.306, 6.514], [3.241, 3.9, 5.961], [3.143, 9.852, 12.401], [10.337, 9.496, 2.258]]}}, "run_times": ["tight r²SCAN relaxation in our DFT code, 6 runs (100 atoms): 53 to 276 s each on 16 vCPUs (AMD EPYC, Intel Xeon).", "r²SCAN relaxations in our DFT code at a strain of each sign, 22 runs (100 atoms): 74 to 445 s each on 16 vCPUs (AMD EPYC, Intel Xeon)."]}